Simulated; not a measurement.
{"material": "amorphous Tm₀.₈Al₀.₂O₁.₀₉N₀.₂₇ on GaN", "family": "amorphous insulators on GaN and silicon carbide", "design": {"channel": "GaN", "host": "Tm", "guest": "Al", "share": 0.2, "nitrogen": 0.2}, "what": "one cell of amorphous Tm₀.₈Al₀.₂O₁.₀₉N₀.₂₇", "formula": "Al9Tm35N12O48", "method": "Quenched from the melt with the learned potential PET-MAD, which also gave the vibrations, and relaxed with its cell in r²SCAN (our DFT code). The gap with vibrations is from one snapshot, so its difference from the gap at rest is noisy. A gap is at Γ. It passes over one filled level for every 20 anions, and up to as many empty ones that are spread over fewer than ten atoms. The optical permittivity is from r²SCAN in VASP.", "check_against_measurements": {"summary": "Barriers for holes were compared with 18 photoemission values from three groups, mostly of simple oxides on GaN. A change of insulator within one group's values was 0.63 eV off, against 1.03 eV for predicting no change, but among the metal oxides alone it was hardly better than predicting no change. Barriers for electrons failed the same check (1.6 eV off, no better than no change), and oxynitrides, the interface's own dipole and the other properties are unchecked.", "properties": {"barrier for holes": {"bar": "missed, with an error in a change of 0.63 eV, where 0.5 was allowed and predicting no change gives 1.03", "least_change_taken_as_resolved": "0.65 eV"}}, "failed": {"barrier for electrons": "an error in a change of 1.63 eV, against a bar of 0.50 and 1.60 for predicting no change"}}, "known_limit": "Against 12 measured cases on GaN and SiC, ten of this method's conduction edges were within about 0.8 eV, as often high as low. MgO's was about 3 eV too low, and that of an oxide of Al and Ti 1.5 eV too high. So a change in the barrier for electrons between insulators was no better than predicting none. Where our DFT code holds a lanthanide's 4f shell in the core, it uses pslibrary's PAW files with an added f projector. That projector was set by agreement with VASP, so a repeat in VASP isn't wholly independent.", "caveats": ["The learned potential treated Tm as Lu. DFT has Tm with its 4f shell in the core, so the edges leave out any 4f levels.", "By our own rule, a cell is partly crystallised if its cations' strongest Bragg peak is over half a perfect crystal's. Glassy ones have 0.15 to 0.4 of it, and some lie between.", "The hybrid's gaps of these glasses can miss those of real films by about 2 eV either way. Silica's is 9.9 eV against a measured 8.9 (Afanas'ev and Stesmans, 2000), and MgO's barriers on GaN are 2.3 eV for holes and 0.1 for electrons, against a measured 1.2 and 2.8 (Supardan and colleagues, 2019)."], "quench_ps": 13.8, "partly_crystallised": false, "density_g_cm3": 7.924, "optical_permittivity_zz": 4.021, "gap_ev": {"r2scan": 2.635, "hse06": 3.423, "dielectric_dependent_pbe0": 4.136, "dielectric_dependent_pbe0_with_vibrations": 4.081}, "cations": {"Al": {"anions_around": 4.0, "median_bond_angstrom": 1.793}, "Tm": {"anions_around": 5.971, "median_bond_angstrom": 2.271}}, "largest_force_left_ev_angstrom": 0.014, "structure_from_learned_potential": {"lattice_angstrom": [[11.369, 0.0, 0.0], [0.0, 11.369, 0.0], [0.0, 0.0, 11.369]], "sites_fractional": [["O", 0.4965, 0.702, 0.6682], ["O", 0.5979, 0.4237, 0.6471], ["Tm", 0.2182, 0.2755, 0.6056], ["O", 0.9644, 0.6258, 0.0776], ["Al", 0.515, 0.1522, 0.6187], ["Tm", 0.349, 0.145, 0.1095], ["O", 0.0033, 0.1159, 0.9449], ["O", 0.9051, 0.9731, 0.4221], ["Tm", 0.7168, 0.5974, 0.2491], ["O", 0.6883, 0.7242, 0.1113], ["O", 0.4483, 0.8372, 0.2012], ["Tm", 0.6474, 0.1545, 0.3096], ["Tm", 0.6214, 0.0307, 0.8112], ["Tm", 0.7766, 0.362, 0.0198], ["O", 0.4189, 0.2681, 0.5766], ["Tm", 0.1071, 0.7683, 0.7115], ["Tm", 0.3657, 0.6812, 0.7912], ["N", 0.4781, 0.004, 0.6662], ["Tm", 0.1112, 0.1039, 0.3731], ["O", 0.0047, 0.5206, 0.4526], ["Tm", 0.8419, 0.7464, 0.9962], ["Tm", 0.3717, 0.216, 0.3929], ["Al", 0.0841, 0.6673, 0.9825], ["Al", 0.8774, 0.3216, 0.258], ["O", 0.6148, 0.1628, 0.4976], ["Tm", 0.2712, 0.4333, 0.9968], ["O", 0.2574, 0.8414, 0.7932], ["O", 0.5859, 0.2094, 0.749], ["Tm", 0.7953, 0.085, 0.5435], ["O", 0.2486, 0.3883, 0.4318], ["O", 0.0624, 0.2235, 0.4997], ["Tm", 0.0962, 0.9041, 0.1595], ["O", 0.8289, 0.4603, 0.1942], ["Al", 0.1916, 0.3703, 0.2812], ["O", 0.5204, 0.3247, 0.3246], ["O", 0.4143, 0.3244, 0.0789], ["Tm", 0.8599, 0.0459, 0.0315], ["Al", 0.523, 0.371, 0.1739], ["O", 0.2096, 0.2511, 0.9898], ["O", 0.5141, 0.0498, 0.0185], ["O", 0.0679, 0.3771, 0.6824], ["Al", 0.4842, 0.9299, 0.3191], ["Al", 0.2518, 0.1871, 0.8554], ["N", 0.7951, 0.2742, 0.3877], ["Tm", 0.0705, 0.2006, 0.1064], ["O", 0.5659, 0.5171, 0.1558], ["N", 0.2036, 0.6963, 0.3727], ["Tm", 0.0121, 0.5611, 0.2442], ["N", 0.9844, 0.7253, 0.855], ["O", 0.0081, 0.0663, 0.2131], ["N", 0.8576, 0.217, 0.6586], ["N", 0.1914, 0.7577, 0.0652], ["Tm", 0.8045, 0.8943, 0.2805], ["Tm", 0.9936, 0.2154, 0.7859], ["O", 0.2649, 0.1071, 0.5023], ["O", 0.8806, 0.2395, 0.1245], ["N", 0.4631, 0.7693, 0.9455], ["Tm", 0.5737, 0.8664, 0.0595], ["Tm", 0.5706, 0.8616, 0.574], ["Tm", 0.8448, 0.6216, 0.5052], ["O", 0.7197, 0.6842, 0.8547], ["O", 0.3308, 0.0604, 0.8715], ["O", 0.6359, 0.2662, 0.1394], ["Tm", 0.6487, 0.5954, 0.706], ["Tm", 0.6319, 0.3716, 0.4707], ["N", 0.2309, 0.2147, 0.2539], ["O", 0.6342, 0.9326, 0.3729], ["O", 0.1776, 0.872, 0.5627], ["O", 0.1341, 0.5341, 0.9162], ["O", 0.728, 0.1687, 0.9411], ["Tm", 0.2893, 0.9967, 0.6744], ["O", 0.8338, 0.4936, 0.6594], ["Tm", 0.5722, 0.5973, 0.9779], ["Al", 0.259, 0.8392, 0.4312], ["O", 0.6926, 0.5396, 0.4231], ["Tm", 0.0168, 0.8238, 0.4387], ["N", 0.6477, 0.4385, 0.8933], ["Tm", 0.2975, 0.6744, 0.2023], ["O", 0.9019, 0.3655, 0.8753], ["O", 0.0308, 0.3588, 0.2652], ["O", 0.2045, 0.6192, 0.672], ["Tm", 0.8178, 0.8138, 0.7377], ["O", 0.9547, 0.7575, 0.5998], ["O", 0.7082, 0.0398, 0.1624], ["Tm", 0.3087, 0.8923, 0.9647], ["O", 0.4081, 0.8748, 0.4419], ["O", 0.2194, 0.0152, 0.0843], ["O", 0.1592, 0.922, 0.3378], ["N", 0.8799, 0.718, 0.331], ["Tm", 0.7419, 0.3339, 0.7531], ["O", 0.4109, 0.5241, 0.8888], ["N", 0.7258, 0.9625, 0.6677], ["Al", 0.633, 0.136, 0.057], ["O", 0.4617, 0.0835, 0.2795], ["O", 0.7213, 0.7269, 0.6011], ["Tm", 0.9368, 0.3449, 0.5318], ["O", 0.7447, 0.9174, 0.9296], ["O", 0.9088, 0.8809, 0.1143], ["N", 0.215, 0.4986, 0.1827], ["Tm", 0.1831, 0.5547, 0.4972], ["O", 0.306, 0.3166, 0.7917], ["Tm", 0.4833, 0.37, 0.7904], ["Tm", 0.9932, 0.5092, 0.7915], ["O", 0.1625, 0.1413, 0.7337]]}, "structure_after_r2scan": {"lattice_angstrom": [[11.519, -0.111, -0.152], [-0.111, 11.381, -0.089], [-0.152, -0.089, 11.339]], "sites_fractional": [["O", 0.4945, 0.695, 0.6593], ["O", 0.5968, 0.4189, 0.6418], ["Tm", 0.2133, 0.2745, 0.6092], ["O", 0.9727, 0.6367, 0.0882], ["Al", 0.5174, 0.1478, 0.6182], ["Tm", 0.3493, 0.1498, 0.1154], ["O", 0.9994, 0.1204, 0.9474], ["O", 0.8956, 0.9753, 0.4133], ["Tm", 0.7261, 0.5942, 0.25], ["O", 0.7011, 0.7412, 0.1327], ["O", 0.4453, 0.8397, 0.1915], ["Tm", 0.6451, 0.1531, 0.3078], ["Tm", 0.6234, 0.0261, 0.8102], ["Tm", 0.7722, 0.3566, 0.0194], ["O", 0.4136, 0.2603, 0.5946], ["Tm", 0.1064, 0.7726, 0.7177], ["Tm", 0.3678, 0.6825, 0.7851], ["N", 0.4806, 0.9976, 0.6586], ["Tm", 0.1138, 0.1087, 0.3696], ["O", 0.0035, 0.5213, 0.4611], ["Tm", 0.845, 0.7472, 0.0013], ["Tm", 0.3748, 0.219, 0.4006], ["Al", 0.0857, 0.6663, 0.9858], ["Al", 0.8805, 0.3253, 0.2586], ["O", 0.6111, 0.1669, 0.4967], ["Tm", 0.2752, 0.4304, 0.9866], ["O", 0.2638, 0.8432, 0.7918], ["O", 0.5893, 0.2041, 0.7491], ["Tm", 0.7898, 0.08, 0.5414], ["O", 0.2501, 0.3933, 0.4399], ["O", 0.0621, 0.2259, 0.4978], ["Tm", 0.1002, 0.9081, 0.152], ["O", 0.8339, 0.46, 0.191], ["Al", 0.1986, 0.3762, 0.2838], ["O", 0.5201, 0.328, 0.3236], ["O", 0.416, 0.3274, 0.0737], ["Tm", 0.8618, 0.0513, 0.04], ["Al", 0.5254, 0.3712, 0.1721], ["O", 0.2106, 0.2472, 0.9913], ["O", 0.51, 0.0435, 0.019], ["O", 0.0659, 0.3747, 0.6881], ["Al", 0.4773, 0.9293, 0.316], ["Al", 0.2498, 0.1843, 0.8564], ["N", 0.7951, 0.2786, 0.3852], ["Tm", 0.0693, 0.2178, 0.107], ["O", 0.576, 0.5148, 0.1509], ["N", 0.1874, 0.6935, 0.3649], ["Tm", 0.0212, 0.57, 0.2538], ["N", 0.9841, 0.7215, 0.859], ["O", 0.0204, 0.0744, 0.2016], ["N", 0.8564, 0.2144, 0.6575], ["N", 0.1977, 0.7604, 0.0608], ["Tm", 0.7932, 0.8813, 0.274], ["Tm", 0.9929, 0.2163, 0.7878], ["O", 0.2614, 0.1093, 0.5016], ["O", 0.8787, 0.239, 0.1271], ["N", 0.4705, 0.7673, 0.9387], ["Tm", 0.5786, 0.8653, 0.0602], ["Tm", 0.5696, 0.8543, 0.5671], ["Tm", 0.8471, 0.6244, 0.5115], ["O", 0.7174, 0.6796, 0.8613], ["O", 0.3342, 0.0631, 0.8624], ["O", 0.6312, 0.2616, 0.1403], ["Tm", 0.6447, 0.592, 0.7055], ["Tm", 0.6404, 0.375, 0.4658], ["N", 0.2356, 0.2213, 0.2574], ["O", 0.6265, 0.9294, 0.3725], ["O", 0.1783, 0.8673, 0.5614], ["O", 0.1294, 0.53, 0.9226], ["O", 0.7244, 0.1649, 0.9447], ["Tm", 0.2932, 0.9975, 0.6728], ["O", 0.8325, 0.4893, 0.6566], ["Tm", 0.571, 0.59, 0.9736], ["Al", 0.2493, 0.8364, 0.4263], ["O", 0.6953, 0.5438, 0.4225], ["Tm", 0.0097, 0.834, 0.4404], ["N", 0.6452, 0.4331, 0.89], ["Tm", 0.2962, 0.677, 0.2006], ["O", 0.8984, 0.365, 0.8772], ["O", 0.0353, 0.364, 0.2656], ["O", 0.1965, 0.6213, 0.6781], ["Tm", 0.8159, 0.8151, 0.743], ["O", 0.951, 0.77, 0.6042], ["O", 0.7039, 0.0368, 0.1616], ["Tm", 0.3221, 0.896, 0.9658], ["O", 0.3996, 0.8645, 0.4313], ["O", 0.2307, 0.0134, 0.0826], ["O", 0.154, 0.9237, 0.336], ["N", 0.8806, 0.7152, 0.3372], ["Tm", 0.7411, 0.3327, 0.7493], ["O", 0.4144, 0.5225, 0.8779], ["N", 0.7222, 0.9587, 0.6656], ["Al", 0.6294, 0.1314, 0.0562], ["O", 0.458, 0.084, 0.2838], ["O", 0.72, 0.7233, 0.6062], ["Tm", 0.9368, 0.3437, 0.5317], ["O", 0.7516, 0.9153, 0.9275], ["O", 0.9094, 0.8856, 0.1203], ["N", 0.2232, 0.4973, 0.1796], ["Tm", 0.1802, 0.5581, 0.5017], ["O", 0.3003, 0.3188, 0.8], ["Tm", 0.4809, 0.3594, 0.7817], ["Tm", 0.9905, 0.5083, 0.7936], ["O", 0.1581, 0.139, 0.7339]]}, "run_times": ["r²SCAN and HSE06 on the channel's crystal in our DFT code (4 atoms): 11 s on 16 vCPUs (Intel Xeon).", "melt, quench and vibrations of the glass with PET-MAD, 6 runs (104 atoms): 1,090 to 2,278 s each on 4 vCPUs (AMD EPYC, Intel Xeon).", "r²SCAN relaxation of the glass in our DFT code, 6 runs (104 atoms): 208 to 635 s each on 16 vCPUs (Intel Xeon).", "levels of the glass in our DFT code, once with HSE06 and twice with dielectric-dependent PBE0, 6 runs (104 atoms): 321 to 782 s each on 16 vCPUs (Intel Xeon).", "melt and quench of the insulator on the channel with PET-MAD, 10 runs (285 atoms): 879 to 3,126 s each on 16 vCPUs (AMD EPYC, Intel Xeon).", "r²SCAN relaxation of the stack in our DFT code, 10 runs (375 atoms): 431 to 1,145 s each on 16 vCPUs (Intel Xeon)."]}